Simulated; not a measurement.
{"material": "amorphous As₃₂Ge₃₀Te₃₈", "nominal_atomic_percent": {"As": 32.0, "Ge": 30.0, "Te": 38.0}, "how_its_cells_were_made": "A learned potential (a NEP) cooled 6 melts of about 100 atoms (starting temperature 1200 K) at 0.7 K/ps, under 0.3 GPa, and another, PET-MAD, annealed them. VASP, in r²SCAN+rVV10 without spin, then relaxed each glass's atoms and volume at 0 K. The melts were cooled under a load, which was chosen to bring six trial glasses near their measured densities. So fast a quench leaves more disorder than a real glass has, and the composition may really crystallise or unmix.", "cells": 6, "density": {"method": "The volume that VASP's r²SCAN+rVV10 gave after the learned potential's quench.", "known_error": "It was about 4% under the measured density in 32 chalcogenide glasses and films.", "g_per_cm3": 5.27}, "thermal_conductivity": {"method": "Calculated by the harmonic theory of Allen and Feldman, in r²SCAN+rVV10 without spin, by our plane-wave PAW DFT code. That relaxed each cell's atoms again at its volume, to 0.003 eV/Å, and found its force constants by perturbation theory, at 300 eV and Γ. They were interpolated to 4×4×4 wavevectors, with the long-ranged forces of the Born charges. Those forces are left out in cells 1, 3, 4, 5 and 6, where the filled and empty levels at that k-point, which may be a defect's, lie within 0.5 eV, and the levels there are smeared by 0.05 eV. A mode's diffusivity sums its couplings to the others by the heat flux, and we gave that sum's delta function a Gaussian's standard deviation of 0.37 to 0.38 meV, which is four spacings of the lower half of the modes. The modes have Bose–Einstein statistics, and the structure is frozen at every temperature. Anharmonicity, the long free paths of sound waves, any electrons' heat and a film's interfaces are left out.", "known_error": "It usually reads low, and it failed its check on changes. For about 35 chalcogenide glasses and films at room temperature, it gave a median of about 0.75 of the measured value, and 0.6 to 1.15 for eight in ten. Most bulk selenides read about 0.7, as did Ge₂Sb₂Te₅, the best-measured film, while one laboratory's films and two Te-rich glasses mostly read high. It followed the changes among bulk Ge–Ga–Se glasses, but among like tellurides it did worse than assuming none. Other temperatures are unchecked, and many such glasses soften or crystallise below 600 K.", "numerical_tests": "In tests on about ten chalcogenide cells, another k-point moved the value at 300 K by up to 4%, and the recommended 500 eV by about 1% at most. Leaving out the Born charges' forces lowered it by 2 to 6%. VASP's force constants, with our own sum, gave 7% more in one cell. Twice the atoms moved GeSe₂'s by −1 ± 3%.", "at_300_k_w_per_m_k": 0.157, "its_standard_error_over_the_cells": 0.002, "by_cell_at_300_k_w_per_m_k": {"1": 0.157, "2": 0.147, "3": 0.157, "4": 0.157, "5": 0.166, "6": 0.157}, "thermal_diffusivity_at_300_k_mm2_per_s": 0.117, "by_temperature_w_per_m_k": {"100 K": 0.144, "150 K": 0.151, "200 K": 0.154, "250 K": 0.156, "300 K": 0.157, "400 K": 0.158, "500 K": 0.158, "600 K": 0.158}}, "minimum_thermal_conductivity": {"method": "Cahill and Pohl's formula, for comparison, with the speeds of sound from Voigt's averages of VASP's r²SCAN+rVV10 elastic constants. For those a learned potential proposed how the ions follow a strain.", "known_error": "It reads high. For about 35 chalcogenides, the value at 300 K was a median 1.3 times the measured one, and 1.1 to 2.1 for eight in ten. Such cells' Young's moduli average about 14% under the measured ones, so the speeds are probably a little low.", "longitudinal_and_transverse_speeds_km_per_s": [2.59, 1.42], "at_300_k_w_per_m_k": 0.31, "at_high_temperature_w_per_m_k": 0.31}, "thermodynamics": {"method": "Our harmonic sums over the same r²SCAN+rVV10 modes of our DFT code, at constant volume.", "known_error": "They weren't checked against measurements. They leave out anharmonicity, expansion, the glass transition and the configurational entropy.", "heat_capacity_j_per_g_k": {"100 K": 0.194, "150 K": 0.227, "200 K": 0.242, "250 K": 0.249, "300 K": 0.254, "400 K": 0.258, "500 K": 0.261, "600 K": 0.262}, "vibrational_entropy_at_300_k_j_per_k_and_mole_of_atoms": 42.7, "zero_point_energy_mev_per_atom": 24.0}, "vibrations": {"method": "Our sums over the same harmonic r²SCAN+rVV10 modes and Allen–Feldman diffusivities of our DFT code, with the cells pooled. A participation ratio is 1 where all atoms share a mode's energy equally.", "known_error": "They weren't checked against measurements. In four cells of various glasses, VASP's wavenumbers agreed within about 5 cm⁻¹ (root mean square). So small a cell describes the lowest band poorly, and overstates a localised mode's participation ratio.", "columns": ["per cent of the modes", "their mean diffusivity in mm²/s", "per cent of the conductivity at 300 K", "their mean participation ratio at Γ", "per cent of the infrared intensity at Γ, by the Born charges of cell 2"], "by_wavenumber_per_cm": {"0 to 20": [1.8, 0.598, 9.6, 0.3, 0.7], "20 to 40": [8.4, 0.313, 23.5, 0.4, 2.7], "40 to 60": [12.7, 0.215, 24.2, 0.41, 6.1], "60 to 80": [12.8, 0.165, 18.6, 0.46, 7.9], "80 to 100": [10.1, 0.118, 10.5, 0.43, 6.4], "100 to 120": [5.9, 0.067, 3.4, 0.3, 4.0], "120 to 140": [4.8, 0.038, 1.5, 0.18, 9.5], "140 to 160": [5.6, 0.035, 1.7, 0.18, 13.1], "160 to 180": [5.6, 0.026, 1.2, 0.14, 14.9], "180 to 200": [7.3, 0.028, 1.7, 0.15, 9.9], "200 to 220": [8.8, 0.026, 1.8, 0.16, 10.9], "220 to 240": [8.1, 0.022, 1.5, 0.15, 7.1], "240 to 260": [6.1, 0.014, 0.7, 0.1, 4.9], "260 to 280": [1.7, 0.005, 0.1, 0.05, 1.7], "280 to 300": [0.2, 0.002, 0.0, 0.03, 0.1]}}, "run_times": ["r²SCAN+rVV10 relaxation, perturbation theory and Allen–Feldman sums in our DFT code, 5 runs (100 atoms): 908 to 1,061 s each on 16 vCPUs (AMD EPYC).", "r²SCAN+rVV10 relaxation, perturbation theory with a field and Allen–Feldman sums in our DFT code (100 atoms): 1,132 s on 16 vCPUs (AMD EPYC)."]}